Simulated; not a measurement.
{"formula": "La2Ni3AlSi4", "space_group": "P-4m2", "property": "orbital make-up of the electronic states", "method": {"name": "r²SCAN, with Löwdin's projections of the states", "program": "our DFT code", "known_error": "In our tests on 61 crystals, our DFT code and VASP agreed within 0.05 eV on a centre and 1 point on a share nine times in ten, but another choice of orbitals often changes a share by 10 to 60% of itself, and typically moves a centre by 0.1 eV, or by 0.3 for an early metal's d and 0.7 for a metal's p."}, "notes": ["Our DFT code projects the states on free atoms' orbitals, made orthogonal by Löwdin's method, and our own script averages over energy, so counts and shares are approximate.", "A shell's centre is the mean energy of the middle 80% of its filled states, over all its element's atoms, and its marks are the means around their 10% and 90% points. Its count includes its share of the bonds, so a formally empty shell has one too.", "Energies are from the Fermi level, and states are counted down to −12 eV, or −17 for La 5d, Al 3p and Si 3p. A shell may have gaps between its marks, so its centre is a mean and needn't be a level. Weight in a distant band can pull a mark far out, and the centre too.", "Densities of states are of both spins, and are converged to about 5%, except beside narrow peaks and in dips. Those at the Fermi level are averaged over about 0.1 eV, so beside a steep edge they take in its tail.", "The rest of the states lies in shells that aren't named, such as most elements' outer s, or in no orbital, as between the atoms. Most metals' empty p shells aren't projected on, so their neighbours' counts and shares take in part of that weight.", "The d shell of La is wide enough to take in part of the neighbours' states, so its weight in the filled states and at the Fermi level can be too high.", "The f shell of La is empty in the free atom, so its count is mixed in from other states, and its weight in the filled states and at the Fermi level depends much on the projection."], "structure": {"cell": {"a": 4.079, "c": 10.015}, "sites": [["La", "2g", 0, 0.5, 0.2605], ["Ni", "1a", 0, 0, 0], ["Ni", "2g", 0, 0.5, 0.6159], ["Al", "1b", 0.5, 0.5, 0], ["Si", "1c", 0.5, 0.5, 0.5], ["Si", "1d", 0, 0, 0.5], ["Si", "2g", 0, 0.5, 0.8564]], "relaxed_in": "r²SCAN", "starting_structure": "a calculated one from the Alexandria database"}, "values": {"filled_shells": {"La 5d": {"electrons_per_atom": 2.4, "centre_eV": -2.93, "lower_mark_eV": -8.1, "upper_mark_eV": -0.5}, "La 4f": {"electrons_per_atom": 0.2, "centre_eV": -1.96, "lower_mark_eV": -5.4, "upper_mark_eV": -0.3}, "Ni 3d": {"electrons_per_atom": 8.9, "centre_eV": -2.18, "lower_mark_eV": -3.6, "upper_mark_eV": -1.0}, "Al 3p": {"electrons_per_atom": 2.2, "centre_eV": -4.5, "lower_mark_eV": -9.9, "upper_mark_eV": -1.2}, "Si 3p": {"electrons_per_atom": 3.0, "centre_eV": -3.36, "lower_mark_eV": -7.6, "upper_mark_eV": -0.8}}, "states_at_the_fermi_level_per_eV_per_atom": 0.39, "mean_states_per_eV_per_atom_in_ranges_from_the_fermi_level": {"−1.5 to 0 eV": 0.75, "−0.3 to 0 eV": 0.38, "0 to 0.3 eV": 0.36, "0 to 1.5 eV": 0.3}, "shares_at_the_fermi_level_percent": {"Ni 3d": 30, "Si 3p": 26, "La 5d": 25, "La 4f": 4, "Al 3p": 3, "the rest": 11}, "states_at_the_fermi_level_per_eV_per_atom_of_its_element": {"La 5d": 0.49, "La 4f": 0.081, "Ni 3d": 0.39, "Al 3p": 0.11, "Si 3p": 0.26}}, "ground_state": {"method": "r²SCAN", "program": "our DFT code", "energy_above_hull_meV_per_atom": 35, "magnetic_order": "none"}, "notes_on_the_results": {"notes": ["Within 1.5 eV of the Fermi level the density of states, per eV and atom and averaged over about 0.1 eV, is highest (1.26) at −1.45 eV. Within 1.5 eV of the Fermi level it is lowest (0.21) at +1.05 eV."]}, "run_times": {"this_property": ["Our DFT code, r²SCAN single point with density of states (10 atoms, 324 k-points, 1,792-point k-mesh for the density of states): 21 s on 16 vCPUs (AMD EPYC)."]}}